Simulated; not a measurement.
{"formula": "CuZrSnS4", "space_group": "Imma", "property": "band gap", "method": {"name": "HSE06, without phonons or spin–orbit coupling, but for the values that name the coupling", "program": "dft", "known_error": "In our tests HSE06 closed several narrow gaps, of up to 0.3 eV, and an optical one of 0.75 eV. A zero can also be false where the real crystal has a lower symmetry."}, "notes": ["The calculation keeps the crystal's symmetry, so it could miss a gap that needs orbitals or charges to order, or atoms to pair."], "values": {"band_gap_eV": 0.0, "band_gap_with_spin_orbit_eV": 0.0}, "structure": {"cell": {"a": 7.375, "b": 7.463, "c": 10.745}, "sites": [["Cu", "4e", 0, 0.25, 0.6254], ["Zr", "4c", 0.25, 0.25, 0.25], ["Sn", "4a", 0, 0, 0], ["S", "8h", 0, 0.0061, 0.2482], ["S", "8i", 0.243, 0.25, 0.4882]], "relaxed_in": "r²SCAN", "starting_structure": "a calculated one from the Alexandria database"}, "ground_state": {"method": "r²SCAN", "program": "dft", "energy_above_hull_meV_per_atom": 51, "band_gap_eV": 0.0, "band_gap_with_spin_orbit_eV": 0.0, "magnetic_order": "none"}, "notes_on_the_results": {"notes": ["When HSE06 is made self-consistent with spin–orbit coupling, there is still no gap."]}, "run_times": {"this_property": ["HSE06 single point with band energies (14 atoms, 48 k-points, bands at 5 k-points): 25 s on 16 vCPUs (AMD EPYC).", "HSE06 single point (14 atoms, 48 k-points): 21 s on 16 vCPUs (AMD EPYC).", "r²SCAN+SOC single point with band energies (14 atoms, 5×5×5 k-mesh, with a search for the band edges over many further k-points): 20 s on 16 vCPUs (AMD EPYC).", "HSE06+SOC single point with band energies (14 atoms, 48 k-points, bands at 3 k-points): 2.8 min on 32 vCPUs (AMD EPYC).", "Together these used 1.8 vCPU-hours."]}}